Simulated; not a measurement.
{"formula": "UIBr3", "space_group": "C2/m", "property": "phonon spectrum", "method": {"name": "harmonic phonons by finite displacements in r²SCAN+rVV10", "program": "Our DFT code for the forces and phonopy 4.13 for the interpolation, with our own scripts for the force constants and sums", "known_error": "In our tests of r²SCAN, 11 of 136 crystals with a measured structure had an imaginary mode, and in 7 crystals whose lowest mode was at 20i to 73i cm⁻¹, VASP's lay within 9 cm⁻¹ of it."}, "notes": ["The LO–TO splitting is from Born charges and ε∞ found by perturbation theory in our DFT code with PBEsol+U, on the crystal as relaxed in PBEsol+U, with a U of 4 eV on uranium, so the longitudinal modes and the highest frequency are less sure than the rest.", "The optical frequencies at Γ are without the shift of the longitudinal modes.", "The zone's boundary is listed only where a wave doubles the cell.", "A negative frequency is an imaginary one.", "Wavevectors q are in the reciprocal axes of the conventional cell.", "The vibrations are calculated without spin–orbit coupling, which can shift them with such heavy atoms.", "The remaining notes are on the crystal's structure and ground state.", "A partly filled 5f shell has several states in r²SCAN, and a calculation can end in one that is up to 0.1 eV per atom above the lowest, with another gap and another ranking of the magnetic orders.", "The ground state's moments on uranium are the spins alone, without the orbital moments that spin–orbit coupling brings. The real moments on uranium, and their order, may be quite different, or they may vanish.", "r²SCAN puts the filled 5f levels of uranium too high and the empty ones too low, so the real gap may be much wider than r²SCAN's, as it was by 1.5 to 2 eV in our tests of three dioxides.", "With spin–orbit coupling a gap in r²SCAN+rVV10 is usually too narrow, so it needn't be nearer the real one than the gap without.", "r²SCAN+rVV10 can choose the wrong magnetic order, or give one to a crystal that really has none."], "caution": "Some of these results are doubtful; see the notes after them.", "structure": {"cell": {"a": 11.52, "b": 8.798, "c": 7.28, "beta": 95.61}, "sites": [["U", "4i", 0.2026, 0, 0.4329], ["I", "4i", 0.0654, 0, 0.767], ["Br", "4i", 0.3365, 0, 0.1562], ["Br", "8j", 0.1371, 0.3074, 0.3378]], "relaxed_in": "r²SCAN+rVV10", "starting_structure": "a calculated one, made by putting other elements into a structure from the Materials Project or the Crystallography Open Database and relaxing it with the learned potential PET-OMat"}, "values": {"has_imaginary_modes": null, "highest_frequency_cm-1": 233, "optical_frequencies_at_gamma_cm-1": [29, 30, 36, 44, 56, 58, 58, 59, 63, 65, 68, 73, 87, 89, 91, 113, 124, 126, 130, 140, 154, 160, 165, 169, 176, 216, 218], "highest_longitudinal_frequency_at_gamma_cm-1": 233, "frequencies_at_zone_boundary_cm-1": {"q = (0, 0, 1/2)": [-6, 17, 25, 28, 33, 35, 47, 51, 52, 56, 61, 62, 67, 67, 75, 88, 88, 92, 122, 123, 124, 126, 140, 153, 160, 166, 169, 177, 220, 224], "q = (1, 0, 1/2)": [13, 22, 41, 42, 44, 47, 48, 48, 54, 55, 58, 58, 60, 69, 74, 88, 89, 92, 122, 122, 126, 137, 139, 151, 158, 165, 169, 176, 217, 222], "q = (1/2, 1/2, 0)": [17, 25, 26, 37, 38, 41, 48, 52, 55, 57, 61, 63, 70, 73, 78, 81, 88, 90, 113, 128, 136, 138, 141, 142, 160, 160, 182, 182, 217, 219], "q = (1, 0, 0)": [17, 21, 32, 37, 41, 46, 49, 51, 52, 54, 57, 60, 65, 68, 77, 87, 90, 92, 122, 126, 129, 131, 139, 151, 159, 165, 169, 178, 215, 221], "q = (1/2, 1/2, 1/2)": [24, 25, 30, 37, 38, 39, 50, 52, 55, 57, 59, 63, 72, 72, 77, 80, 88, 89, 119, 121, 135, 140, 140, 142, 160, 161, 177, 180, 217, 224]}, "dispersion_cm-1": {"(ζ, 0, 0)": {"ζ = 0": [0, 0, 0, 29, 30, 36, 44, 55, 58, 58, 59, 63, 67, 68, 73, 87, 89, 95, 124, 125, 126, 130, 140, 154, 165, 166, 169, 177, 218, 223], "ζ = 1/2*": [12, 14, 31, 33, 35, 36, 47, 48, 54, 58, 61, 61, 67, 71, 73, 87, 88, 95, 123, 126, 127, 131, 140, 152, 163, 165, 169, 178, 216, 222], "ζ = 1": [17, 21, 32, 37, 41, 46, 49, 51, 52, 54, 57, 60, 65, 68, 77, 87, 90, 92, 122, 126, 129, 131, 139, 151, 159, 165, 169, 178, 215, 221]}, "(0, ζ, 0)": {"ζ = 0": [0, 0, 0, 29, 30, 36, 44, 55, 58, 58, 59, 65, 68, 68, 73, 87, 89, 91, 113, 124, 126, 130, 154, 160, 165, 169, 176, 190, 216, 218], "ζ = 1/2*": [14, 28, 28, 37, 38, 40, 46, 50, 56, 57, 60, 65, 66, 77, 77, 80, 88, 93, 112, 128, 137, 138, 140, 142, 159, 160, 179, 191, 216, 219], "ζ = 1": [17, 21, 32, 37, 41, 46, 49, 51, 52, 54, 57, 60, 65, 68, 77, 87, 90, 92, 122, 126, 129, 131, 139, 151, 159, 165, 169, 178, 215, 221]}, "(0, 0, ζ)": {"ζ = 0": [0, 0, 0, 29, 30, 36, 44, 55, 58, 59, 59, 63, 65, 68, 73, 87, 89, 91, 114, 124, 126, 130, 140, 154, 162, 165, 169, 177, 218, 227], "ζ = 1/4*": [-5, 10, 19, 27, 32, 37, 46, 53, 54, 57, 61, 62, 66, 68, 74, 87, 88, 91, 116, 124, 126, 128, 140, 153, 161, 165, 169, 177, 219, 226], "ζ = 1/2": [-6, 17, 25, 28, 33, 35, 47, 51, 52, 56, 61, 62, 67, 67, 75, 88, 88, 92, 122, 123, 124, 126, 140, 153, 160, 166, 169, 177, 220, 224]}}, "density_of_states": {"bin_width_cm-1": 20, "percent_of_modes": [3, 15, 18, 15, 10, 2, 11, 9, 8, 2, 4, 3], "percent_imaginary": "<0.1"}, "mean_frequency_cm-1": null, "zero_point_energy_meV_per_atom": null, "vibrational_entropy_J_per_K_mol_atoms": null, "isochoric_heat_capacity_J_per_K_mol_atoms": null}, "ground_state": {"method": "r²SCAN+rVV10", "program": "our DFT code", "energy_above_hull_meV_per_atom": 4, "magnetic_order": "antiferromagnetic"}, "notes_on_the_results": {"notes": ["The force constants are from frozen waves at 6 distinct wavevectors, on a superlattice that is at least 14 Å across. One more wave was calculated, where the interpolation was imaginary.", "It isn't settled whether any mode is imaginary. The lowest calculated mode is 6i cm⁻¹ at q = (0, 0, 1/2). That mode's stiffness is within the calculation's noise of zero. It has 41% of its kinetic energy on Br, 38% on U and 21% on I, and moves the atoms mostly along b.", "The sums over the modes don't count as values, since they need every mode to be real, which is in doubt. With every imaginary mode taken as a real one of the same size, the sums over the zone give a mean frequency of 97 cm⁻¹, a zero-point energy of 18.0 meV per atom, and at 298 K an entropy of 49.4 and a heat capacity of 24.3 J/(K·mol of atoms). The lowest gap in the spectrum runs from 96 to 111 cm⁻¹.", "The forces are those of its calculated antiferromagnetic order at 0 K.", "The dispersion's lines are in the reciprocal axes of the conventional cell, and run from Γ up to the wave that doubles the primitive cell. A point with * is interpolated, which is least sure for the lowest branches, and can make a real mode imaginary. At ζ = 0 the longitudinal modes have their shift for that direction. Here the interpolation may well make the lowest modes too soft."]}, "run_times": {"this_property": ["Our DFT code, r²SCAN+rVV10 single point, 96 runs (spin-polarised): from 4.8 min (20 atoms, 96 k-points) to 4.4 h (60 atoms, 32 k-points) on 16 vCPUs, summing to 107 h.", "Our DFT code, PBEsol+U single point, 4 runs (20 atoms, spin-polarised): from 34 s (9 k-points, light settings) to 2.2 min (16 k-points) on 4 vCPUs (Intel Xeon), summing to 4.6 min.", "Our DFT code, PBEsol+U search for the lowest filling of the orbitals, 2 runs (20 atoms, 4 k-points, spin-polarised, light settings): 25 s to 3.7 min each on 4 vCPUs (Intel Xeon).", "Our DFT code, PBEsol+U relaxation, 3 runs (20 atoms, spin-polarised): from 47 s (16 k-points, 2 steps) to 2.1 min (16 k-points, 16 steps) on 16 vCPUs, summing to 4.0 min.", "Our DFT code, PBEsol+U single point with band energies, 2 runs (20 atoms, 50 k-points, spin-polarised): 45 s (bands at 58 k-points) and 55 s (bands at 11 k-points) on 16 vCPUs.", "Our DFT code, PBEsol+U DFPT permittivity and Born charges with their ground state (20 atoms, 24 k-points, 384-point k-mesh for the field's response in a reduced basis, spin-polarised): 15 min on 32 vCPUs (Intel Xeon).", "phonopy, phonon spectrum and thermal properties from given force constants (10 atoms): 3 s on 4 vCPUs (AMD EPYC).", "phonopy, phonon density of states from given force constants (10 atoms): 2 s on 4 vCPUs (AMD EPYC).", "phonopy, phonon dispersion from given force constants (10 atoms): 2 s on 4 vCPUs (AMD EPYC).", "Together these used 1720 vCPU-hours."]}}